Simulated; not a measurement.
{"material": "amorphous SiO₂/largely crystalline HfO₂ with an oxide layer of 75% Sc and 25% Mg", "family": "dipole layers between amorphous silica and largely crystalline hafnia", "design": {"dopant": "Mg", "codopant": "Sc", "share": 75}, "added_cations_1e14_per_cm2": {"Mg": 1.81, "Sc": 5.44}, "method": "Learned potentials made this structure. NEP89 quenched the two films, and PET-MAD relaxed them, and then, with every mass set to 25 u, melted the middle of the stack at 5000 K, held it at 3200 K for 4.5 ps, cooled it to 1400 K in 9 ps and then to 100 K, and relaxed it. r²SCAN at 500 eV (PAW, Γ point, dipole correction) then relaxed it for up to 12 steps, towards 0.12 eV/Å. Atoms tagged 0 stayed where the potentials put them, and those tagged 2 moved as one body. The undoped stacks' and crystalline oxides' values were calculated beforehand in the DFT code, with the same PAW files. A threshold shift is the vacuum step of a blank, which is the same stack with a layer of HfO₂, less this stack's.", "check_against_measurements": "This method missed its check: for six elements, differences between mean shifts were 0.32 V off, where 0.25 was allowed and predicting no change gives 0.44. That supports a large change's direction, and not its size. The other quantities are unchecked. Measured with Sc alone, in other stacks: −0.05 V for a whole film of its oxide, with fixed charge taken out (Adachi et al., ECS Transactions 11(4), 157, 2007).", "limits": "There is no silicon channel, gate metal or fixed charge, and the layer was put at the interface by hand. The potentials have no explicit long-range electrostatics. PET-MAD's energies favour large dipoles more than r²SCAN's do, so it probably exaggerates differences between layers. The slab's free faces can set its gap. The melt's height is fixed by an assumed volume for each oxide, which the added thickness mostly repeats.", "note": "This is one small glass. Its step scatters from glass to glass by 0.6 to 1.2 V, depending on the layer, so only the mean of many is a prediction. A state's shares are as the DFT code divides it among the atoms, and another division would give other shares.", "zero_of_the_shifts": "The blank only adds HfO₂ to HfO₂, which should shift nothing, yet its vacuum step lies 0.26 ± 0.05 V from that of the stack with no layer, for an unknown cause. So the zero of these shifts is unsure by about that much, and those from the blank were mostly more negative than the measured ones. This layer's mean shift is negative from the blank and positive from the stack with no layer, so the calculation doesn't show which way it moves a threshold.", "threshold_shift_of_all_cells_V": {"mean": -0.183, "standard_error": 0.07, "cells": 128, "mean_from_the_stack_with_no_layer": 0.082}, "r2SCAN": {"vacuum_step_hafnia_less_silica_eV": -0.25, "slab_gap_eV": 3.881, "highest_filled_state_shares": {"O": 0.95, "Si": 0.0, "Hf": 0.05, "Mg": 0.0, "Sc": 0.0}, "lowest_empty_state_shares": {"O": 0.29, "Si": 0.03, "Hf": 0.11, "Mg": 0.0, "Sc": 0.57}, "threshold_shift_V": -1.164, "largest_force_left_eV_per_angstrom": 0.116, "dopants": {"Mg": {"effective_coordination_number": 4.75, "oxygen_bond_angstrom": 2.025, "share_of_its_oxygens_on_Si": 0.44, "share_of_its_oxygens_on_Hf": 1.0}, "Sc": {"effective_coordination_number": 4.6, "oxygen_bond_angstrom": 2.051, "share_of_its_oxygens_on_Si": 0.5, "share_of_its_oxygens_on_Hf": 0.64}}, "Si_O_Si_bridges": 38, "oxygens_on_one_Si": 20, "O_O_bonds": 0}, "structure_from_the_learned_potentials": {"cell_angstrom": [10.5, 10.5, 28.0], "elements": "O O O O O Si Si O Si Si Si O Si Si O O O Si O Si Si O O Si Si Si O O O O O Si O O O O O O O O Si O O O Si O O O O O O O O Si O O O Si Si O Si Si Si O Si O Si O O O O O Hf O O O Hf O Hf O O O O O O O Hf O O O Hf Hf O O O O Hf O O O O O O Hf Hf O Hf O Hf O O Hf O O Hf Hf O O Hf O Hf O Hf O Hf O Hf O O Hf O Hf O O Hf O O O O O O O Hf Hf Mg O Sc O Mg O O Sc O O O O Sc Sc O Sc O O Sc", "tags": "1010110000001111001011010011000100110011101000010101110010110100101101102112222212121122122122212121111111122221112221122112111222121212212112111111111111111111111", "positions_angstrom": [[9.4, 7.598, 10.003], [6.463, 9.793, 5.058], [9.349, 4.805, 13.822], [7.145, 3.904, 5.439], [2.773, 3.293, 13.024], [0.089, 1.125, 8.891], [5.062, 9.721, 5.896], [4.737, 3.018, 5.982], [2.286, 0.317, 5.975], [1.471, 7.931, 7.244], [6.609, 5.971, 8.331], [3.157, 4.156, 7.712], [2.235, 4.266, 11.883], [8.504, 6.332, 10.48], [1.25, 8.057, 8.845], [4.876, 0.187, 10.416], [5.326, 6.929, 7.956], [5.747, 4.28, 6.173], [3.008, 0.461, 14.369], [3.699, 2.698, 7.171], [0.272, 8.571, 10.034], [5.67, 2.736, 10.572], [3.79, 0.089, 5.339], [5.919, 3.208, 12.103], [8.681, 3.822, 6.006], [6.807, 9.943, 8.325], [1.541, 1.934, 9.077], [2.187, 5.787, 18.487], [4.597, 8.189, 5.786], [6.177, 4.528, 7.724], [0.676, 4.201, 8.35], [5.47, 1.503, 9.575], [8.748, 3.639, 7.626], [8.982, 10.395, 5.119], [0.631, 4.329, 11.814], [6.986, 6.151, 9.893], [1.889, 9.407, 6.687], [8.011, 6.479, 7.61], [9.667, 2.323, 9.653], [6.914, 0.951, 8.966], [2.053, 3.552, 8.911], [4.516, 2.015, 8.39], [2.226, 0.749, 17.61], [9.978, 0.842, 7.335], [9.97, 1.032, 5.719], [5.452, 10.163, 7.435], [8.366, 7.775, 5.296], [2.693, 3.965, 10.33], [2.732, 6.909, 6.992], [0.969, 8.332, 11.456], [0.962, 0.732, 5.111], [5.707, 9.82, 14.346], [6.681, 8.941, 9.59], [2.076, 2.28, 17.093], [9.45, 2.54, 5.359], [2.49, 1.681, 6.849], [5.117, 8.368, 11.722], [7.912, 9.303, 5.637], [5.973, 9.528, 10.93], [10.485, 10.19, 9.67], [9.066, 6.73, 6.35], [8.842, 6.338, 13.639], [4.341, 6.862, 6.647], [4.889, 5.607, 5.742], [7.302, 2.838, 16.088], [9.337, 5.275, 5.669], [9.68, 3.806, 8.914], [6.959, 10.277, 11.923], [0.046, 7.358, 6.681], [2.739, 5.813, 12.236], [9.153, 4.838, 10.08], [7.828, 9.237, 7.27], [9.677, 9.524, 21.402], [9.689, 6.039, 19.358], [3.146, 8.064, 13.56], [0.29, 0.774, 21.123], [7.008, 7.773, 22.493], [5.857, 2.524, 22.932], [4.418, 2.522, 21.413], [3.049, 9.515, 22.875], [7.459, 6.027, 17.927], [0.605, 6.024, 22.938], [8.287, 6.365, 12.096], [5.858, 6.027, 22.932], [5.305, 6.572, 14.392], [9.486, 2.633, 19.312], [7.009, 4.274, 22.498], [3.048, 6.018, 22.886], [4.217, 9.33, 19.278], [0.29, 4.272, 21.126], [9.674, 2.524, 21.405], [3.95, 7.528, 18.327], [3.012, 0.772, 20.927], [5.538, 4.272, 21.117], [3.049, 2.514, 22.891], [10.061, 7.631, 17.138], [9.676, 6.024, 21.401], [4.512, 2.583, 19.204], [0.605, 2.521, 22.942], [6.429, 0.386, 18.276], [7.478, 2.876, 17.734], [7.943, 6.877, 14.881], [1.181, 5.674, 15.174], [4.637, 6.55, 12.651], [1.132, 6.442, 16.914], [10.032, 7.46, 13.805], [9.228, 8.584, 15.47], [5.539, 7.77, 21.107], [4.42, 6.02, 21.412], [3.015, 7.76, 20.927], [8.296, 2.528, 22.87], [8.617, 7.732, 18.611], [4.342, 10.362, 16.725], [4.61, 5.926, 19.357], [1.757, 7.769, 22.512], [1.756, 4.269, 22.518], [8.265, 4.274, 20.913], [10.156, 4.686, 17.383], [6.116, 6.136, 16.151], [8.265, 0.778, 20.913], [7.006, 0.774, 22.496], [6.608, 4.228, 15.684], [4.408, 0.654, 18.537], [8.296, 9.524, 22.863], [3.752, 4.318, 18.405], [0.493, 9.728, 15.386], [8.367, 0.926, 18.71], [3.013, 4.262, 20.934], [0.606, 9.522, 22.94], [4.422, 9.52, 21.404], [8.8, 2.782, 15.435], [1.758, 0.77, 22.514], [5.419, 7.901, 17.083], [0.293, 7.774, 21.118], [8.532, 4.411, 18.607], [5.858, 9.524, 22.926], [8.297, 6.028, 22.865], [2.462, 8.013, 16.972], [8.267, 7.772, 20.911], [9.171, 9.56, 19.264], [4.393, 5.471, 16.921], [5.536, 0.774, 21.111], [10.007, 1.068, 15.229], [9.475, 3.371, 12.375], [10.365, 4.127, 15.482], [7.511, 2.943, 12.39], [1.444, 7.247, 13.034], [7.84, 8.705, 16.943], [0.819, 4.517, 19.198], [5.412, 4.733, 12.242], [6.53, 1.497, 15.612], [6.22, 9.884, 16.365], [1.922, 3.226, 18.38], [3.507, 2.83, 16.485], [10.126, 1.869, 13.301], [5.276, 2.106, 13.158], [2.447, 9.878, 16.095], [4.127, 9.728, 13.257], [9.298, 0.675, 17.043], [3.688, 2.332, 14.439], [8.501, 10.245, 14.58], [0.992, 2.409, 15.882], [6.958, 0.744, 13.636]]}, "structure_after_r2SCAN": {"cell_angstrom": [10.5, 10.5, 28.0], "elements": "O O O O O Si Si O Si Si Si O Si Si O O O Si O Si Si O O Si Si Si O O O O O Si O O O O O O O O Si O O O Si O O O O O O O O Si O O O Si Si O Si Si Si O Si O Si O O O O O Hf O O O Hf O Hf O O O O O O O Hf O O O Hf Hf O O O O Hf O O O O O O Hf Hf O Hf O Hf O O Hf O O Hf Hf O O Hf O Hf O Hf O Hf O Hf O O Hf O Hf O O Hf O O O O O O O Hf Hf Mg O Sc O Mg O O Sc O O O O Sc Sc O Sc O O Sc", "tags": "1010110000001111001011010011000100110011101000010101110010110100101101102112222212121122122122212121111111122221112221122112111222121212212112111111111111111111111", "positions_angstrom": [[9.429, 7.643, 9.899], [6.463, 9.793, 5.058], [9.45, 5.179, 13.774], [7.145, 3.904, 5.439], [2.818, 3.555, 13.026], [0.098, 1.152, 8.889], [5.062, 9.721, 5.896], [4.737, 3.018, 5.982], [2.286, 0.317, 5.975], [1.471, 7.931, 7.244], [6.609, 5.971, 8.331], [3.157, 4.156, 7.712], [2.288, 4.483, 11.848], [8.528, 6.412, 10.415], [1.286, 8.08, 8.833], [5.049, 0.377, 10.5], [5.326, 6.929, 7.956], [5.747, 4.28, 6.173], [3.064, 0.743, 14.174], [3.699, 2.698, 7.171], [0.3, 8.611, 10.008], [5.866, 2.967, 10.357], [3.79, 0.089, 5.339], [5.991, 3.458, 11.906], [8.681, 3.822, 6.006], [6.807, 9.943, 8.325], [1.556, 1.958, 9.08], [2.257, 6.192, 18.29], [4.597, 8.189, 5.786], [6.177, 4.528, 7.724], [0.676, 4.201, 8.35], [5.582, 1.626, 9.528], [8.748, 3.639, 7.626], [8.982, 10.395, 5.119], [0.688, 4.659, 11.778], [7.001, 6.179, 9.874], [1.889, 9.407, 6.687], [8.011, 6.479, 7.61], [9.672, 2.343, 9.63], [6.961, 0.987, 8.87], [2.057, 3.575, 8.921], [4.516, 2.015, 8.39], [2.286, 1.101, 17.442], [9.978, 0.842, 7.335], [9.97, 1.032, 5.719], [5.452, 10.163, 7.435], [8.366, 7.775, 5.296], [2.706, 4.017, 10.321], [2.732, 6.909, 6.992], [0.992, 8.399, 11.414], [0.962, 0.732, 5.111], [5.76, 10.203, 14.113], [6.728, 8.99, 9.602], [2.192, 2.624, 16.904], [9.45, 2.54, 5.359], [2.49, 1.681, 6.849], [5.288, 8.594, 11.725], [7.912, 9.303, 5.637], [6.181, 9.709, 10.954], [10.507, 10.218, 9.643], [9.066, 6.73, 6.35], [8.875, 6.675, 13.542], [4.341, 6.862, 6.647], [4.889, 5.607, 5.742], [7.433, 3.238, 15.818], [9.337, 5.275, 5.669], [9.682, 3.818, 8.909], [7.28, 10.458, 11.796], [0.046, 7.358, 6.681], [2.833, 6.018, 12.121], [9.163, 4.875, 10.072], [7.828, 9.237, 7.27], [9.89, 9.996, 21.136], [9.834, 6.477, 19.089], [3.216, 8.313, 13.382], [0.503, 1.246, 20.856], [7.222, 8.246, 22.227], [6.07, 2.996, 22.666], [4.631, 2.994, 21.147], [3.262, 9.988, 22.609], [7.554, 6.462, 17.751], [0.818, 6.497, 22.672], [8.297, 6.538, 12.014], [6.071, 6.5, 22.666], [5.362, 6.857, 14.25], [9.677, 3.121, 19.046], [7.222, 4.747, 22.232], [3.261, 6.491, 22.62], [4.394, 9.844, 19.038], [0.504, 4.744, 20.86], [9.888, 2.996, 21.139], [3.998, 8.042, 18.215], [3.225, 1.245, 20.661], [5.751, 4.744, 20.85], [3.262, 2.987, 22.625], [10.175, 8.055, 16.91], [9.889, 6.496, 21.135], [4.718, 3.057, 18.974], [0.819, 2.994, 22.676], [6.571, 0.838, 17.986], [7.663, 3.285, 17.464], [7.96, 7.276, 14.734], [1.336, 6.146, 14.918], [4.696, 6.796, 12.534], [1.226, 6.845, 16.716], [10.047, 7.804, 13.644], [9.307, 8.966, 15.257], [5.752, 8.242, 20.841], [4.633, 6.492, 21.146], [3.228, 8.232, 20.66], [8.509, 3.0, 22.604], [8.746, 8.19, 18.392], [4.431, 10.766, 16.482], [4.736, 6.412, 19.094], [1.97, 8.242, 22.246], [1.969, 4.741, 22.252], [8.478, 4.746, 20.647], [10.273, 5.129, 17.116], [6.182, 6.509, 16.02], [8.478, 1.25, 20.647], [7.219, 1.247, 22.23], [6.821, 4.67, 15.456], [4.562, 1.152, 18.252], [8.51, 9.997, 22.597], [3.853, 4.756, 18.253], [0.585, 10.071, 15.152], [8.523, 1.381, 18.453], [3.226, 4.734, 20.668], [0.82, 9.994, 22.673], [4.635, 9.993, 21.138], [8.916, 3.102, 15.13], [1.971, 1.242, 22.248], [5.453, 8.289, 16.908], [0.506, 8.247, 20.852], [8.625, 4.862, 18.379], [6.071, 9.996, 22.66], [8.51, 6.5, 22.599], [2.536, 8.418, 16.817], [8.48, 8.244, 20.644], [9.342, 10.012, 19.005], [4.497, 5.707, 16.677], [5.749, 1.246, 20.845], [10.16, 1.419, 14.986], [9.509, 3.73, 12.338], [10.525, 4.474, 15.3], [7.566, 3.196, 12.296], [1.521, 7.372, 13.046], [7.926, 9.113, 16.746], [0.867, 4.864, 18.896], [5.464, 4.964, 12.073], [6.562, 1.956, 15.339], [6.288, 10.232, 16.133], [2.056, 3.618, 18.154], [3.674, 3.03, 16.33], [10.276, 2.182, 13.062], [5.305, 2.309, 12.858], [2.523, 10.247, 15.925], [4.145, 10.01, 13.052], [9.489, 1.119, 16.829], [3.888, 2.55, 14.314], [8.57, 10.652, 14.447], [1.123, 2.786, 15.683], [7.063, 1.093, 13.42]]}, "run_times": ["melt and quench of 2 cells with the learned potential PET-MAD, 64 runs (163 atoms): 2,967 to 6,470 s each on 4 vCPUs (AMD EPYC, Intel Xeon).", "r²SCAN relaxation, 128 runs (163 atoms): 99 to 826 s each on 16 vCPUs (AMD EPYC, Intel Xeon).", "HSE06 single point, 4 runs (163 atoms): 669 to 952 s each on 16 vCPUs (Intel Xeon)."]}